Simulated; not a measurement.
{"formula": "CaGeO3", "space_group": "Pnma", "property": "point defect", "of": {"defect": "interstitial Ge"}, "method": {"name": "DD-RSH-CAM supercell at one k-point, with the atoms held where r²SCAN left them after a search in PBEsol, and corrected for its size", "program": "VASP 6.6.1, with our DFT code for the band gap and the permittivities, and pydefect 0.10.1 for the correction", "known_error": "This sort of defect wasn't checked systematically, but donors' levels deeper than 0.1 eV were 0.4 eV from measured ones on average, and anion vacancies' 0.2 eV."}, "notes": ["Charges from +4 to 0 were calculated, in a supercell of 80 atoms whose images lie 10.5 Å apart. There, at one mean-value k-point, away from Γ, VASP relaxed 19 defect structures with PBEsol, and then, with r²SCAN, the best at each charge that the defect held. A relaxation stops, often at its first step in the second functional, once it is predicted to gain under 4 meV more in the first or 8 meV in the second, and that gain is counted. One that runs out of steps may have up to 50 meV left. The size correction (after Kumagai and Oba) uses a static permittivity of 17.1 to 19.0 by axis.", "Only its likeliest places were calculated, so a lower one may have been missed. Only the nearest neighbours are listed, so longer bonds may be left out.", "In our tests on nine oxides of Zn, Cd or main-group metals, DD-RSH-CAM's gap was always wider than the measured one, by 0.7 eV on average. So this gap may be too wide, and levels may lie nearer one edge or both than is given.", "The remaining notes are on the crystal's structure and ground state.", "A real form can lie above another if it is made at high pressure or temperature. DFT can also misrank two forms, as r²SCAN puts rutile above anatase, and hcp Co above bcc.", "The gap in r²SCAN is typically 20 to 30% too narrow, by our tests."], "caution": "Some of these results are doubtful; see the notes after them.", "values": {"host_band_gap_eV": 5.18, "stable_charges": [4, 2, 0], "further_charges_may_be_stable": true, "transition_levels": [{"charges": "+4/+2", "above_valence_band_eV": 3.36, "below_conduction_band_eV": 1.81}, {"charges": "+2/0", "above_valence_band_eV": 4.35, "below_conduction_band_eV": 0.82}]}, "structure": {"cell": {"a": 5.285, "b": 7.449, "c": 5.261}, "sites": [["Ca", "4c", 0.035, 0.25, 0.493], ["Ge", "4a", 0, 0, 0], ["O", "4c", 0.4882, 0.25, 0.5676], ["O", "8d", 0.2145, 0.5351, 0.7136]], "relaxed_in": "r²SCAN", "starting_structure": "a calculated one from the Materials Project"}, "ground_state": {"method": "r²SCAN", "program": "our DFT code", "energy_above_hull_meV_per_atom": 65, "magnetic_order": "none"}, "notes_on_the_results": {"notes": ["VASP then ran DD-RSH-CAM on five of the defect's structures and on the perfect cell, with the atoms held. Those are the states that were stable in r²SCAN or might become so, and the hybrid hasn't tested any other charge. The valence-band top is the perfect cell's highest level, moved by r²SCAN's step from its k-point to the true top, and the gap of 5.2 eV is DD-RSH-CAM's by our DFT code. DD-RSH-CAM's share of exact exchange falls from 100% at short range to 24% at long range, which is the inverse of the crystal's electronic permittivity, and is half way between at 0.3 Å.", "As the Fermi level rises through the gap, the defect's charge goes from +4 to +2, then 0. (+4/+2) lies 3.36 eV above the valence-band top and 1.81 eV below the conduction-band bottom. It takes more than one electron at once (negative U), and there the charge +3 lies 0.24 eV higher. (+2/0) lies 4.35 eV above the valence-band top and 0.82 eV below the conduction-band bottom. It takes more than one electron at once (negative U), and there the charge +1 lies 0.67 eV higher. No negative state was found to be stable in the gap.", "Counting from the valence-band top, the study from r²SCAN's energies, in HSE06's gap of 3.9 eV, has (+4/+2) at 2.33 eV; (+2/0) unsettled at 3.69 eV. That puts (+4/+2) 1.56 eV below HSE06's conduction-band bottom.", "At a charge of +2, it has 3 O at 1.90 to 1.99 Å, and one Ca atom has moved 1.1 Å away from it. At a charge of 0, it has 3 O at 1.98 to 2.01 Å and 1 Ge at 2.16 Å, and one Ca atom has moved 0.9 Å away from it. At a charge of +4, it has 6 O at 1.82 to 2.03 Å, and one Ca atom has moved 1.0 Å away from it.", "At a charge of +3, DD-RSH-CAM leaves a force of 1.2 eV/Å, net of any in the perfect cell, on an atom of a localised state that misses being stable by 0.24 eV, so that state might gain up to some tenths of an eV by relaxing.", "No run was made at a negative charge, since the search stops where PBEsol shows no level of the defect's own for more electrons, so such a state isn't ruled out.", "The remaining notes are on the crystal's structure and ground state.", "The crystal lies 65 meV per atom above another structure of this formula, one from the Materials Project in space group I4_1/a."]}, "run_times": {"this_property": ["Our DFT code, r²SCAN DFPT permittivity and Born charges with their ground state (20 atoms, 72 k-points, further k-points of its own for the field's response): 26 s on 16 vCPUs (AMD EPYC).", "Our DFT code, RPA@r²SCAN dielectric matrix at one q-point with its ground state (20 atoms, 4 k-points, 864 empty bands, 150 eV screening cutoff): 18 s on 16 vCPUs (AMD EPYC).", "Our DFT code, DD-RSH-CAM single point (20 atoms, 54 k-points): 56 s on 16 vCPUs (AMD EPYC).", "Our DFT code, r²SCAN single point (20 atoms, 54 k-points): 9 s on 4 vCPUs (AMD EPYC).", "Our DFT code, HSE06 single point (20 atoms, 54 k-points): 46 s on 16 vCPUs (AMD EPYC).", "Our DFT code, r²SCAN single point with band energies (20 atoms, 96 k-points, bands at 4 k-points): 15 s on 4 vCPUs (AMD EPYC).", "Our DFT code, r²SCAN DFPT Γ-point phonons, permittivity and Born charges with their ground state (20 atoms, 72 k-points, further k-points of its own for the field's response): 61 s on 16 vCPUs (AMD EPYC).", "pydefect, finite-size charge corrections, 22 runs: 2 to 3 s each on 4 vCPUs, summing to 47 s.", "Its runs, timed or not, include those on the perfect crystal, and the semilocal search for the defect's structures."]}}